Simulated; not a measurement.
{"formula": "NbCrP", "space_group": "Pnma", "property": "Bader charges", "method": {"name": "r²SCAN, with Bader's analysis of the density", "program": "our DFT code", "known_error": "In our tests on over 100 crystals, our DFT code's and VASP's mean charges of an element differed by 0.01 e in the median, and by about 0.3 e at most, in perchlorates, where our DFT code's match a calculation with all the electrons."}, "notes": ["A Bader charge is not an oxidation state: in a salt it's usually smaller, and in an alloy it also counts how the atoms share the space.", "Our own script averages the atoms' charges, and gives any maximum of the density on a bond between two like atoms of a non-metal or metalloid to those atoms.", "Electrons between the atoms, as in an electride, count as an atom's unless the density has a maximum there.", "The remaining notes are on the crystal's structure and ground state.", "r²SCAN can give a metal moments that are too large, or that the real one lacks, and can choose the wrong order."], "values": {"mean_charges_e": {"Nb": 1.07, "Cr": 0.54, "P": -1.61}, "mean_basin_volumes_Å3": {"Nb": 13.8, "Cr": 10.5, "P": 16.6}}, "structure": {"cell": {"a": 6.272, "b": 3.529, "c": 7.395}, "sites": [["Nb", "4c", 0.0303, 0.25, 0.1733], ["Cr", "4c", 0.1429, 0.25, 0.5619], ["P", "4c", 0.2692, 0.25, 0.8703]], "relaxed_in": "r²SCAN", "starting_structure": "a calculated one from the Materials Project"}, "ground_state": {"method": "r²SCAN", "program": "our DFT code", "energy_above_hull_meV_per_atom": 0, "magnetic_order": "ferromagnetic"}, "run_times": {"this_property": ["Our DFT code, r²SCAN single point with Bader charges (12 atoms, 540 k-points, spin-polarised): 52 s on 16 vCPUs (Intel Xeon)."]}}